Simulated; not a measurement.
{"material": "amorphous SiO₂/largely crystalline HfO₂ with an oxide layer of 50% Ga and 50% In, at 10.9×10¹⁴ cations/cm²", "family": "thinner and thicker dipole layers between amorphous silica and largely crystalline hafnia", "design": {"dopant": "In", "codopant": "Ga", "share": 50, "cations": 12}, "added_cations_1e14_per_cm2": {"Ga": 5.44, "In": 5.44}, "method": "Learned potentials made this structure. NEP89 quenched the two films, and PET-MAD relaxed them, and then, with every mass set to 25 u, melted the middle of the stack at 5000 K, held it at 3200 K for 4.5 ps, cooled it to 1400 K in 9 ps and then to 100 K, and relaxed it. r²SCAN at 500 eV (PAW, Γ point, dipole correction) then relaxed it for up to 12 steps, towards 0.12 eV/Å. Atoms tagged 0 stayed where the potentials put them, and those tagged 2 moved as one body. The undoped stacks' and crystalline oxides' values were calculated beforehand in the DFT code, with the same PAW files. A threshold shift is the vacuum step of a blank, which is the same stack with a layer of HfO₂, less this stack's. The blank's layer has as many cations as this one. What HSE06 adds to the blank is taken from a blank with eight. No cell was tested for whether bonds still join the silica to the hafnia.", "check_against_measurements": "At this dose the method failed its check. With La, Al and Y, mean shifts from the blank were 0.37 V off, where predicting no shift gives 0.29, though the three came out in the measured order. From the stack with no layer, which wasn't the check's zero, they were 0.20 V off. The measured values were interpolated or scaled from other doses, and the other elements and quantities are unchecked at this one. No measured shift was compared for Ga. No measured shift was compared for In.", "limits": "There is no silicon channel, gate metal or fixed charge, and the layer was put at the interface by hand. The potentials have no explicit long-range electrostatics. PET-MAD's energies favour large dipoles more than r²SCAN's do, so it probably exaggerates differences between layers. The slab's free faces can set its gap. The melt's height is fixed by an assumed volume for each oxide, which the added thickness mostly repeats.", "note": "This is one small glass. Its step scatters from glass to glass by 0.6 to 1.2 V, depending on the layer, so only the mean of many is a prediction. A state's shares are as the DFT code divides it among the atoms, and another division would give other shares.", "zero_of_the_shifts": "The blank only adds HfO₂ to HfO₂, which should shift nothing, yet its vacuum step lies 0.41 ± 0.05 V from that of the stack with no layer, for an unknown cause. So the zero of these shifts is unsure by about that much, and those from the blank were mostly more negative than the measured ones. This layer's mean shift is negative from the blank and positive from the stack with no layer, so the calculation doesn't show which way it moves a threshold.", "threshold_shift_of_all_cells_V": {"mean": -0.045, "standard_error": 0.074, "cells": 126, "mean_from_the_stack_with_no_layer": 0.359}, "r2SCAN": {"vacuum_step_hafnia_less_silica_eV": -1.69, "slab_gap_eV": 2.424, "highest_filled_state_shares": {"O": 0.95, "Si": 0.0, "Hf": 0.0, "In": 0.02, "Ga": 0.03}, "lowest_empty_state_shares": {"O": 0.52, "Si": 0.02, "Hf": 0.04, "In": 0.38, "Ga": 0.05}, "threshold_shift_V": -0.037, "largest_force_left_eV_per_angstrom": 0.537, "dopants": {"Ga": {"effective_coordination_number": 4.33, "oxygen_bond_angstrom": 1.885, "share_of_its_oxygens_on_Si": 0.31, "share_of_its_oxygens_on_Hf": 0.65}, "In": {"effective_coordination_number": 4.31, "oxygen_bond_angstrom": 2.111, "share_of_its_oxygens_on_Si": 0.38, "share_of_its_oxygens_on_Hf": 0.57}}, "Si_O_Si_bridges": 41, "oxygens_on_one_Si": 14, "O_O_bonds": 0}, "structure_from_the_learned_potentials": {"cell_angstrom": [10.5, 10.5, 30.0], "elements": "O O O Si O Si Si Si Si O O O Si O O Si O O Si O Si O O Si O Si O Si O Si O O O O O Si O O Si O Si O O O O O O Si O O O O O O O Si O Si Si Si Si O Si O O O O O Si O O O O Hf O Hf Hf O O O O O O O O O Hf Hf O O O Hf O Hf O O O O Hf O Hf O O O Hf O Hf Hf O O O O Hf Hf Hf O Hf Hf O Hf O O O Hf Hf Hf O O O Hf O Hf O O O O O O O O Hf O O O O O In O O O O In Ga O O O In O O Ga In Ga O Ga In Ga O O In O O Ga O O", "tags": "101001111001011111000011000010001111110101010010000100011110101101010100221221221222211121211122222122112111212212211112111122121221112121111222111111111111111111111111111111", "positions_angstrom": [[10.431, 3.643, 9.132], [8.64, 5.703, 7.6], [2.243, 9.772, 9.212], [5.654, 4.928, 6.79], [6.681, 10.021, 8.899], [5.334, 0.327, 8.602], [9.454, 3.208, 10.343], [1.692, 5.706, 12.113], [1.206, 4.602, 9.184], [6.353, 4.644, 8.236], [8.553, 8.902, 7.481], [8.347, 4.195, 13.093], [1.719, 0.686, 8.58], [8.06, 0.2, 12.125], [5.745, 6.397, 11.19], [9.21, 0.406, 11.043], [2.421, 2.014, 12.278], [10.468, 3.02, 11.618], [2.967, 1.622, 6.011], [2.766, 3.223, 5.7], [8.082, 9.222, 8.979], [2.188, 3.916, 8.069], [7.366, 7.924, 9.796], [8.692, 4.42, 14.672], [8.873, 7.211, 5.452], [7.969, 4.474, 8.446], [9.904, 9.843, 5.44], [2.728, 4.519, 6.654], [6.327, 2.492, 11.602], [0.227, 0.651, 5.981], [0.451, 7.987, 6.822], [4.494, 1.259, 5.518], [4.266, 4.241, 10.489], [9.268, 9.737, 9.916], [8.245, 4.292, 10.046], [3.478, 8.791, 8.774], [1.487, 1.654, 9.852], [6.169, 8.894, 11.998], [8.563, 2.838, 6.058], [4.432, 9.714, 7.824], [8.208, 5.837, 6.029], [4.593, 0.95, 9.902], [2.876, 1.287, 7.606], [6.446, 0.116, 14.13], [8.455, 3.114, 7.672], [5.592, 3.574, 5.924], [1.818, 4.844, 13.563], [9.53, 8.482, 6.268], [0.432, 0.506, 7.597], [6.58, 5.996, 5.981], [1.726, 0.815, 5.319], [0.471, 6.718, 12.313], [4.114, 5.325, 6.915], [0.811, 6.047, 8.608], [7.326, 1.817, 5.643], [7.185, 9.67, 13.025], [0.172, 0.477, 11.763], [1.087, 1.8, 11.434], [5.97, 7.934, 10.683], [1.43, 6.865, 7.356], [5.457, 0.932, 15.148], [1.761, 5.754, 6.205], [4.523, 5.424, 11.588], [8.843, 1.727, 10.177], [8.563, 4.352, 5.373], [1.582, 4.819, 10.745], [5.712, 1.647, 7.757], [4.537, 8.295, 9.928], [5.797, 2.002, 6.186], [4.998, 2.306, 14.271], [2.737, 7.598, 7.986], [9.898, 2.016, 5.677], [8.228, 3.002, 22.867], [9.702, 10.001, 24.252], [2.476, 5.147, 16.452], [9.704, 3.001, 24.252], [1.864, 8.25, 23.149], [6.81, 8.263, 21.032], [0.498, 4.749, 24.62], [2.978, 6.5, 22.864], [4.292, 8.159, 20.737], [5.698, 6.502, 22.67], [8.556, 1.252, 24.68], [3.305, 4.751, 24.678], [8.226, 6.504, 22.868], [2.321, 1.334, 17.822], [5.497, 2.946, 20.521], [2.781, 8.121, 19.285], [0.497, 8.251, 24.623], [6.928, 1.36, 20.985], [5.697, 10.001, 22.671], [5.381, 9.927, 20.577], [6.811, 4.746, 20.94], [0.099, 6.462, 20.596], [0.451, 3.0, 22.664], [5.746, 1.25, 24.627], [2.98, 3.001, 22.864], [8.557, 8.253, 24.681], [4.451, 3.0, 24.254], [9.517, 8.307, 20.806], [7.115, 1.252, 23.156], [3.304, 1.252, 24.677], [7.02, 2.98, 18.864], [9.26, 10.017, 18.914], [7.116, 4.752, 23.154], [8.418, 6.032, 14.87], [5.397, 6.458, 20.579], [0.205, 9.927, 20.467], [0.448, 10.0, 22.665], [1.801, 3.663, 18.844], [0.449, 6.501, 22.665], [8.558, 4.754, 24.68], [7.961, 4.972, 19.223], [7.113, 8.252, 23.157], [1.867, 4.749, 23.149], [6.704, 6.638, 19.072], [3.122, 3.291, 17.295], [6.469, 3.422, 13.244], [4.864, 4.175, 16.765], [4.448, 10.0, 24.255], [1.642, 1.21, 20.731], [8.205, 8.675, 13.768], [1.486, 4.722, 21.112], [8.146, 1.184, 19.348], [1.866, 1.251, 23.148], [9.702, 6.501, 24.252], [9.564, 4.481, 20.424], [5.746, 4.75, 24.624], [6.775, 10.052, 19.122], [4.449, 6.5, 24.254], [5.701, 3.0, 22.67], [8.052, 8.324, 19.317], [7.636, 4.941, 17.243], [9.802, 2.334, 18.404], [3.304, 8.251, 24.676], [4.288, 4.66, 20.749], [0.497, 1.252, 24.62], [4.42, 1.218, 20.975], [1.579, 8.318, 21.035], [3.987, 6.332, 18.934], [0.371, 2.955, 20.35], [2.976, 10.001, 22.865], [8.226, 10.002, 22.868], [5.745, 8.251, 24.63], [2.914, 8.073, 17.173], [3.198, 6.317, 11.906], [10.474, 8.549, 16.986], [1.114, 9.24, 18.712], [9.226, 6.556, 19.11], [0.451, 7.124, 15.394], [3.8, 9.991, 19.095], [2.808, 10.07, 16.754], [2.731, 5.046, 19.745], [4.126, 0.096, 15.373], [2.109, 2.6, 15.652], [8.448, 8.061, 17.176], [3.05, 3.087, 13.856], [4.254, 2.635, 18.915], [5.822, 7.151, 15.968], [1.066, 5.354, 15.309], [0.444, 1.732, 16.794], [4.922, 2.581, 10.507], [1.499, 6.457, 19.216], [7.476, 6.661, 16.396], [9.667, 7.356, 13.713], [3.139, 1.192, 19.568], [4.898, 4.635, 12.995], [6.149, 1.518, 16.499], [4.191, 6.38, 16.764], [10.157, 4.096, 15.317], [7.47, 3.43, 15.198], [6.52, 3.332, 16.883], [0.706, 10.296, 16.085], [9.608, 1.303, 20.74]]}, "structure_after_r2SCAN": {"cell_angstrom": [10.5, 10.5, 30.0], "elements": "O O O Si O Si Si Si Si O O O Si O O Si O O Si O Si O O Si O Si O Si O Si O O O O O Si O O Si O Si O O O O O O Si O O O O O O O Si O Si Si Si Si O Si O O O O O Si O O O O Hf O Hf Hf O O O O O O O O O Hf Hf O O O Hf O Hf O O O O Hf O Hf O O O Hf O Hf Hf O O O O Hf Hf Hf O Hf Hf O Hf O O O Hf Hf Hf O O O Hf O Hf O O O O O O O O Hf O O O O O In O O O O In Ga O O O In O O Ga In Ga O Ga In Ga O O In O O Ga O O", "tags": "101001111001011111000011000010001111110101010010000100011110101101010100221221221222211121211122222122112111212212211112111122121221112121111222111111111111111111111111111111", "positions_angstrom": [[10.421, 3.648, 9.202], [8.64, 5.703, 7.6], [2.235, 9.763, 9.197], [5.654, 4.928, 6.79], [6.681, 10.021, 8.899], [5.32, 0.314, 8.576], [9.469, 3.244, 10.456], [1.782, 5.636, 12.052], [1.204, 4.597, 9.158], [6.353, 4.644, 8.236], [8.553, 8.902, 7.481], [8.382, 3.709, 12.83], [1.719, 0.686, 8.58], [8.261, -0.023, 12.237], [5.78, 6.29, 11.12], [9.3, 0.366, 11.096], [2.692, 2.049, 12.015], [10.632, 3.042, 11.644], [2.967, 1.622, 6.011], [2.766, 3.223, 5.7], [8.082, 9.222, 8.979], [2.188, 3.916, 8.069], [7.384, 7.889, 9.746], [8.748, 3.97, 14.405], [8.873, 7.211, 5.452], [7.969, 4.474, 8.446], [9.904, 9.843, 5.44], [2.728, 4.519, 6.654], [6.01, 2.077, 11.581], [0.227, 0.651, 5.981], [0.451, 7.987, 6.822], [4.494, 1.259, 5.518], [4.294, 4.099, 10.495], [9.282, 9.772, 9.897], [8.254, 4.297, 10.062], [3.49, 8.79, 8.751], [1.518, 1.704, 9.794], [6.213, 8.789, 11.925], [8.563, 2.838, 6.058], [4.453, 9.672, 7.778], [8.208, 5.837, 6.029], [4.428, 0.779, 9.828], [2.876, 1.287, 7.606], [6.498, -0.114, 14.063], [8.455, 3.114, 7.672], [5.592, 3.574, 5.924], [1.822, 4.702, 13.452], [9.53, 8.482, 6.268], [0.432, 0.506, 7.597], [6.58, 5.996, 5.981], [1.726, 0.815, 5.319], [0.552, 6.645, 12.214], [4.114, 5.325, 6.915], [0.811, 6.047, 8.608], [7.326, 1.817, 5.643], [7.25, 9.447, 12.985], [0.312, 0.494, 11.742], [1.197, 1.822, 11.365], [5.978, 7.84, 10.613], [1.43, 6.865, 7.356], [5.462, 0.626, 15.066], [1.761, 5.754, 6.205], [4.586, 5.289, 11.548], [8.85, 1.756, 10.395], [8.563, 4.352, 5.373], [1.703, 4.789, 10.679], [5.712, 1.647, 7.757], [4.543, 8.232, 9.895], [5.797, 2.002, 6.186], [5.019, 2.045, 14.253], [2.737, 7.598, 7.986], [9.898, 2.016, 5.677], [8.134, 2.581, 22.546], [9.608, 9.58, 23.93], [2.483, 4.742, 16.195], [9.609, 2.58, 23.93], [1.77, 7.83, 22.827], [6.717, 7.833, 20.715], [0.404, 4.328, 24.298], [2.883, 6.08, 22.543], [4.213, 7.747, 20.421], [5.604, 6.082, 22.349], [8.462, 0.831, 24.359], [3.211, 4.33, 24.357], [8.132, 6.083, 22.547], [2.219, 0.955, 17.522], [5.424, 2.533, 20.224], [2.73, 7.713, 18.958], [0.403, 7.831, 24.301], [6.838, 0.923, 20.648], [5.603, 9.58, 22.35], [5.292, 9.537, 20.268], [6.737, 4.354, 20.641], [0.042, 6.083, 20.274], [0.357, 2.579, 22.342], [5.652, 0.83, 24.306], [2.886, 2.58, 22.542], [8.463, 7.832, 24.359], [4.357, 2.579, 23.933], [9.425, 7.934, 20.476], [7.021, 0.831, 22.834], [3.21, 0.831, 24.356], [6.98, 2.618, 18.612], [9.196, 9.595, 18.522], [7.022, 4.331, 22.833], [8.461, 5.588, 14.562], [5.319, 6.045, 20.269], [0.123, 9.526, 20.144], [0.354, 9.579, 22.344], [1.75, 3.265, 18.52], [0.355, 6.081, 22.344], [8.464, 4.333, 24.358], [7.909, 4.58, 18.946], [7.019, 7.832, 22.836], [1.773, 4.329, 22.827], [6.62, 6.223, 18.746], [3.107, 2.87, 17.016], [6.449, 3.069, 13.09], [4.856, 3.796, 16.539], [4.354, 9.58, 23.934], [1.552, 0.808, 20.416], [8.159, 8.353, 13.739], [1.409, 4.31, 20.786], [8.05, 0.773, 18.989], [1.771, 0.831, 22.827], [9.608, 6.081, 23.93], [9.508, 4.081, 20.111], [5.652, 4.33, 24.303], [6.699, 9.63, 18.816], [4.355, 6.079, 23.933], [5.607, 2.579, 22.349], [7.942, 7.905, 19.013], [7.64, 4.56, 16.951], [9.743, 1.944, 18.084], [3.21, 7.83, 24.355], [4.208, 4.237, 20.437], [0.403, 0.831, 24.298], [4.322, 0.818, 20.699], [1.484, 7.903, 20.705], [3.921, 5.916, 18.632], [0.284, 2.543, 20.004], [2.882, 9.581, 22.543], [8.132, 9.581, 22.546], [5.651, 7.83, 24.308], [2.988, 7.706, 16.88], [3.302, 6.215, 11.96], [10.26, 8.332, 16.77], [1.078, 8.862, 18.384], [9.159, 6.169, 18.809], [0.355, 6.806, 15.299], [3.723, 9.601, 18.818], [2.666, 9.685, 16.452], [2.655, 4.646, 19.43], [4.148, -0.232, 15.262], [2.142, 2.214, 15.331], [8.295, 7.667, 16.877], [3.202, 3.078, 13.758], [4.212, 2.185, 18.617], [5.803, 6.606, 15.513], [1.01, 5.077, 15.184], [0.39, 1.476, 16.412], [4.366, 2.287, 10.781], [1.434, 6.059, 18.89], [7.446, 6.238, 16.055], [9.655, 7.082, 13.572], [3.055, 0.789, 19.267], [4.954, 4.433, 12.957], [6.202, 1.155, 16.415], [4.205, 5.99, 16.482], [10.198, 3.68, 15.109], [7.55, 2.988, 14.976], [6.528, 2.984, 16.636], [0.581, 9.983, 15.786], [9.509, 0.872, 20.385]]}, "run_times": ["melt and quench of 2 cells with the learned potential PET-MAD, 64 runs (174 atoms): 2,272 to 5,808 s each on 4 vCPUs (AMD EPYC, Intel Xeon).", "r²SCAN relaxation, 127 runs (174 atoms): 98 to 1,355 s each on 16 vCPUs (AMD EPYC, Intel Xeon).", "HSE06 single point, 4 runs (174 atoms): 565 to 763 s each on 16 vCPUs (AMD EPYC)."]}